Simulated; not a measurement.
{"formula": "MgAu2F12", "space_group": "P-4m2", "property": "spin–orbit splittings at the band edges", "method": {"name": "r²SCAN with spin–orbit coupling", "program": "dft", "known_error": "In our tests on 11 semiconductors with no atom heavier than tellurium, r²SCAN's split-off energies were typically 5% under the measured ones (in Carrier and Wei, arXiv:cond-mat/0403409), while its gaps are usually too narrow, and its spin splittings have had only one test against measurement (Sakano et al., arXiv:1205.3005)."}, "notes": ["The bands, and so the gap, were made self-consistent with spin–orbit coupling, with no atom moved.", "The remaining notes are on the crystal's structure and ground state.", "In our tests on compounds of Rh, Ir, Pd, Pt or Au with oxygen or a halogen, the gap in r²SCAN+rVV10 was typically 30 to 50% narrower than HSE06's, which may itself be too wide."], "caution": "The crystal's structure or ground state is in some doubt; see the notes after the results.", "structure": {"cell": {"a": 5.925, "c": 6.419}, "sites": [["Mg", "1a", 0, 0, 0], ["Au", "2g", 0, 0.5, 0.2173], ["F", "2g", 0, 0.5, 0.5123], ["F", "2g", 0, 0.5, 0.9209], ["F", "8l", 0.2012, 0.2461, 0.205]], "relaxed_in": "r²SCAN+rVV10", "starting_structure": "a calculated one from the Materials Project"}, "values": {"r²SCAN_gap_without_the_coupling_eV": 1.95, "r²SCAN_gap_with_the_coupling_eV": 1.89, "valence_top_at": "Γ", "conduction_bottom_at": "M", "valence_spin_splitting_meV": 0, "valence_spin_splitting_coefficient_α_eV_Å": "under 0.05", "conduction_spin_splitting_meV": 0, "conduction_spin_splitting_coefficient_α_eV_Å": "under 0.05"}, "ground_state": {"method": "r²SCAN+rVV10", "program": "dft", "energy_above_hull_meV_per_atom": 141, "magnetic_order": "none"}, "notes_on_the_results": {"notes": ["Without the coupling, neither edge is a threefold level that lies clear of the other bands, so no split-off energy is given.", "Spins at the valence edge: the band's two branches lie within 1 meV of each other. Near Γ they have no splitting that is linear in k, or one with a coefficient under 0.05 eV Å. The fit gives about 0.034, which is too small to be resolved here.", "Spins at the conduction edge: the band's two branches lie within 1 meV of each other. Near M they have no splitting that is linear in k, or one with a coefficient under 0.05 eV Å. The fit gives about 0.027, which is too small to be resolved here.", "The remaining notes are on the crystal's structure and ground state.", "The crystal lies 141 meV per atom above another structure of this formula, one built by analogy with a form of CdAu₂F₁₂, in space group C2/c."]}, "run_times": {"this_property": ["r²SCAN single point, 2 runs (15 atoms): 16 s (48 k-points) and 26 s (192 k-points) on 4 vCPUs (Intel Xeon).", "r²SCAN single point with band energies, 3 runs (15 atoms, 48 k-points): from 15 s (bands at 6 k-points) to 34 s (bands at 54 k-points) on 4 vCPUs (Intel Xeon), summing to 72 s.", "r²SCAN+SOC single point with band energies (15 atoms, 48 k-points, with a search for the band edges over many further k-points): 81 s on 16 vCPUs (Intel Xeon).", "Together these used 29 vCPU-minutes."]}}